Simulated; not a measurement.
{"title": "Selective deposition: a molecule's loss from a full layer of SiPh(OMe)₃ [trimethoxy(phenyl)silane] on amorphous Al₂O₃ with 7.2 OH per nm², by H₂ [hydrogen]", "notation": "A star marks what is bound to the surface. Where an atom or a bond is called the face's, it may be the layer's.", "scope": "Only a few sorts of loss were searched, and “the by-product” is whatever leaves the layer. No other isomer of what leaves was searched.", "series": [{"series": "Selective deposition: a molecule's loss from a layer of SiPh(OMe)₃ [trimethoxy(phenyl)silane] on each surface, by H₂ [hydrogen]", "what_changes": "the surface"}, {"series": "Selective deposition: a molecule's loss from a layer of each inhibitor on amorphous Al₂O₃ with 7.2 OH per nm², by H₂ [hydrogen]", "what_changes": "the inhibitor"}, {"series": "Selective deposition: a molecule's loss from a layer of SiPh(OMe)₃ [trimethoxy(phenyl)silane] on amorphous Al₂O₃ with 7.2 OH per nm², by each co-reactant", "what_changes": "the co-reactant"}], "method": {"slab": "The slab was cut from a glass that the learned potential PET-MAD-S 1.6 quenched from the melt, and that r²SCAN+rVV10 relaxed to zero stress. Its lower part is held, and carries three split water molecules. That potential placed the water, and annealed the slab, and r²SCAN+rVV10 then chose among several forms. It carries a layer of SiC₈H₁₁O₂ from SiPh(OMe)₃, held by Si–O bonds, in place of some of the face's H (SiPh(OMe)₃ + H* → SiC₈H₁₁O₂* + CH₄O), with 2 in the cell, or 1.8 per nm². Learned potentials proposed that packing, and it's full by our own criterion. For each sort of loss up to three molecules were tried, from the half that the potential finds better held (or the nearest pairs, for a disulfide), and the easiest is given. A weaker one may go sooner, and the last ones later. For this record DFT relaxed all but the 52 held atoms of the slab's 153 (Al₃₆Si₂C₁₆H₃₄O₆₅), in a periodic cell of 10.36 by 10.70 Å at 90° (1.11 nm²) that is 32.5 Å high.", "dft": "Plane-wave PAW DFT, with a cutoff of 540 eV (around which the plane waves fade out), the Γ point alone, Gaussian smearing of 0.01 eV and a dipole correction. Each gas is one molecule in a box, at the same cutoff. Structures were converged on r²SCAN+rVV10's own forces, to 0.03 eV/Å unless a doubt says otherwise, by our optimiser, in which a learned potential only chooses the next point. Each energy is then a single point with a search for lower electronic states, magnetic ones included. The values in HSE06-D3(BJ), optB88-vdW, rev-vdW-DF2 and ωB97M-V are such single points on r²SCAN+rVV10's structures, and not those methods' own minima or saddles.", "search_for_poses": "The bound state is the lowest unreacted one that the searches for reactions met, so only places near the reacting sites were tried.", "search_for_reactions": "The sorts of reaction were chosen by rule, from the molecule's groups and the face's sites. Each was searched with the potential PET-MAD (PET-MAD-S 1.6, learned from r²SCAN without spin), with D3(BJ) added, from many docked starts at a few sites of each kind, by climbing from half-made bonds and by driving them. DFT followed the likeliest paths of the likeliest sorts, going by their tops and by how firmly their products are held. A product is its own path's, where one was joined, and a lower one may lie at another site. A saddle has a negative curvature in DFT, and was followed down on both sides. No barrier was searched for between the gas, the bound state and a path's own start. A lower path, or another reaction altogether, may exist.", "warnings": "The optimiser's points go through the program's interface for dynamics, which can warn of a trajectory's energy whenever the search jumps to an unrelated structure. A real change of electronic state at a given structure shows against its single point, and is then listed as a doubt.", "states": "All of these are r²SCAN+rVV10's, unless a key names another method. An atom's number is its place in the cell, and a bonded neighbour is any atom within about 1.3 times the sum of the covalent radii, which at a saddle can be a mere contact. Energies count from the surface before the step, with any arriving gas far away. An imaginary wavenumber is from DFT's curvature along a direction that the optimiser's model gave, so its size is a lower limit. A slab's gap and edges are those of the whole thin slab at its k-points, surface states and underside included, so they aren't the material's own. Where a molecule has no bound empty level, its LUMO is a state of its box. The dipole is the whole cell's, and is positive where its positive end is on top. Lists of vibrations hold the other atoms still, and so can give a smaller imaginary one. Positions are those of the molecule and the atoms that hold it, with the vacuum along +z."}, "known_errors": ["This method's transition states missed our check against measurements: r²SCAN+rVV10 put 18 of 19, mostly of small molecules on silicon and metals, lower against the gas than experiments do, and was off by 0.38 eV on average (76% of their mean size, or 3.7 decades in a rate at 250 °C), and rev-vdW-DF2 by 0.30 eV (59%). A second check judged r²SCAN+rVV10's mean errors by pass marks that we fixed beforehand. Its measurements are mostly of small molecules, and its desorptions mostly of weakly bound ones, near 200 K. The 55 free-energy barriers to desorption from metals were 22% off, mostly too high, which passes, but is no better than guessing one value for all (rev-vdW-DF2 was 30% off, mostly too low, and misses). Without Au and Ag r²SCAN+rVV10's error is 32%, which would miss. The 31 on bare oxides and graphite were 18% off, which passes (rev-vdW-DF2 was 29% off, and misses). The 20 prefactors of desorption were 1.5 decades off, mostly too high, which only just passes, but is no better than guessing one value for all. The 16 free-energy barriers to a first reaction on metals were 26% off, mostly too low, which misses (rev-vdW-DF2 was 26% off, mostly too low, and misses). The 14 free-energy barriers to a layer's decomposition on metals were 51% off, mostly too high, which misses, and is no better than guessing one value for all (rev-vdW-DF2 was 50% off, and misses). The worst was four times too high, in a perfect layer that left its fragments no free site, and 3 more layers gave no value. The 10 chances that a precursor reacts at a collision were 4.2 decades off, too high in 8, which misses, and is no better than guessing one value for all (rev-vdW-DF2 was 4.0 decades off, too high in 8, and misses). About half of those references are our estimates from the dose that saturates a face, whereas the calculation is for its best site. The 12 chances that H₂ or CH₄ reacts at a collision with a metal were 1.6 decades off, too high in 12, which passes (rev-vdW-DF2 was 1.0 decades off, too high in 10, and passes). The 43 full layers' densities were 27% off, which misses. On metals the outcome was right for 42 of 43 molecules that react on heating, and 18 of 27 that leave whole, which misses. Another 5 of its slowest cases hadn't ended. No rate was checked for a precursor of Mo, Ru or Hf, on a native oxide, or for any precursor on a layer.", "Outside the rates, energies are electronic ones, extrapolated to no smearing, with no zero-point, thermal or entropy terms and no spin–orbit coupling. They hold for this slab and coverage, and the slab's size wasn't varied for this case.", "The layer is one small, perfect patch, and its neighbours' rearranging adds noise to every energy. A molecule beside a gap, a step or an earlier loss may go much sooner. One that has made further bonds to the face or to its neighbours, which this layer leaves out, may go much later.", "These are calculated steps on ideal slabs, and no forecast of whether or where a film grows, even where the methods agree. A rule that we built on such steps called 22 of 50 published cases of selective deposition rightly (44%), where always saying “no selectivity” gets 25.", "The Al₂O₃ slab isn't in its lowest form. The values here count from the slab as it was prepared, unless they say otherwise."], "doubts": ["This is one patch of 1.1 nm² of one glass, whose sites differ from each other and from other patches'."], "binding": {"value": {"quantity": "adsorption energy, which is negative where it binds. With its sign turned it's the barrier to desorption, if none lies in the way of adsorption", "eV": {"r²SCAN+rVV10": -0.08, "HSE06-D3(BJ)": -0.1, "optB88-vdW": -0.12, "rev-vdW-DF2": -0.08, "ωB97M-V": -0.12}, "agreement": "The slab's 5 methods with dispersion agree on the sign, and span 0.04 eV, about a value near zero."}, "held_by": "no bond or hydrogen bond, going by distances", "shortest_distances_Å": {"its H to the face's O": 2.57}, "states": {"the surface alone": {"bonded_neighbours_Å": {"O103": "H104 0.97, Al84 1.73", "Si110": "O108 1.59, O123 1.63, O128 1.66, C116 1.87"}, "bader_charges_e": {"O103": -1.44, "Si110": 3.24}, "gap_eV": {"r²SCAN+rVV10": 4.18, "HSE06-D3(BJ)": 4.89}, "band_edges_from_the_vacuum_eV": {"r²SCAN+rVV10": {"highest_filled": -6.33, "lowest_empty": -2.15}, "HSE06-D3(BJ)": {"highest_filled": -6.81, "lowest_empty": -1.92}}, "dipole_e_Å": -0.27}, "the free molecule": {"bonded_neighbours_Å": {"H154": "H155 0.74", "H155": "H154 0.74"}, "bader_charges_e": {"H154": 0.0, "H155": 0.0}, "homo_lumo_gap_eV": {"r²SCAN+rVV10": 10.91, "HSE06-D3(BJ)": 11.49}}, "the bound molecule": {"bonded_neighbours_Å": {"O103": "H104 0.97, Al84 1.73", "Si110": "O108 1.59, O123 1.63, O128 1.66, C116 1.86", "H154": "H155 0.75", "H155": "H154 0.75"}, "bader_charges_e": {"O103": -1.44, "Si110": 3.24, "H154": 0.01, "H155": -0.01, "sum over the atoms from the gas": 0.0}, "gap_eV": {"r²SCAN+rVV10": 4.17, "HSE06-D3(BJ)": 4.87}, "dipole_e_Å": -0.27}}, "vibrations": {"method": "r²SCAN+rVV10, harmonic, with imaginary wavenumbers written as negative", "moving_atoms": "H2", "zero_point_energy_less_the_reactants_eV": 0.08, "wavenumbers_per_cm": [4356, 353, 293, 271, 212, 172]}, "positions_Å": "Al84 8.04 10.66 15.68; O103 8.55 9.42 16.77; H104 -0.95 9.54 17.18; O108 3.01 8.42 16.72; Si110 2.61 9.09 18.11; C116 3.42 10.76 18.25; O123 3.11 8.23 19.40; O128 0.96 9.17 18.11; H154 6.34 8.43 17.61; H155 5.64 8.20 17.47"}, "reactions": [{"sort": "the group's removal with the co-reactant", "equation": "C₈H₁₁O₂Si* + H₂ → C₈H₁₂O₂Si + H*", "outcome": "DFT joined no sound path from the reactants to the product. A further search near the proposed top found a saddle.", "doubts": ["Some of these results are doubtful; see the notes after them."], "values": [{"quantity": "barrier, from the bound molecule to the highest saddle", "eV": {"r²SCAN+rVV10": 2.04, "HSE06-D3(BJ)": 2.01, "optB88-vdW": 2.12, "rev-vdW-DF2": 2.0, "ωB97M-V": 2.19}, "agreement": "The slab's 5 methods with dispersion span 0.19 eV, or 9% of r²SCAN+rVV10's value."}, {"quantity": "energy of the highest saddle, from the reactants apart", "eV": {"r²SCAN+rVV10": 1.95, "HSE06-D3(BJ)": 1.9, "optB88-vdW": 2.0, "rev-vdW-DF2": 1.92, "ωB97M-V": 2.07}, "agreement": "The slab's 5 methods with dispersion agree on the sign, and span 0.17 eV, or 9% of r²SCAN+rVV10's value."}, {"quantity": "reaction energy with the by-product in the gas, from the reactants apart", "eV": {"r²SCAN+rVV10": 2.39, "HSE06-D3(BJ)": 2.41, "optB88-vdW": 2.59, "rev-vdW-DF2": 2.21, "ωB97M-V": 2.44}, "agreement": "The slab's 5 methods with dispersion agree on the sign, and span 0.38 eV, or 16% of r²SCAN+rVV10's value."}], "states": [{"state": "the saddle", "lengths_Å": {"Si110–H154": 1.81, "H155–O108": 1.14, "H154–H155": 1.13, "Si110–O108": 1.7}, "imaginary_wavenumber_per_cm": 1156, "bonded_neighbours_Å": {"O108": "H155 1.14, Si110 1.70, Al73 1.84", "Si110": "O123 1.64, O128 1.70, O108 1.70, H154 1.81, H155 1.83, C116 1.89", "H154": "Si110 1.81", "H155": "O108 1.14, Si110 1.83"}, "bader_charges_e": {"O108": -1.55, "Si110": 3.18, "H154": -0.57, "H155": 0.49}, "gap_eV": {"r²SCAN+rVV10": 3.85, "HSE06-D3(BJ)": 4.64}, "dipole_e_Å": -0.35}, {"state": "the surface after the step", "is": "a minimum", "lengths_Å": {"H155–O108": 0.96}, "bonded_neighbours_Å": {"O108": "H155 0.96, Al73 1.78", "H155": "O108 0.96"}, "bader_charges_e": {"O108": -1.41, "H155": 0.56}, "gap_eV": {"r²SCAN+rVV10": 4.4, "HSE06-D3(BJ)": 5.13}, "band_edges_from_the_vacuum_eV": {"r²SCAN+rVV10": {"highest_filled": -6.63, "lowest_empty": -2.23}, "HSE06-D3(BJ)": {"highest_filled": -7.14, "lowest_empty": -2.01}}, "dipole_e_Å": -0.31}], "vibrations_at_its_top": {"method": "r²SCAN+rVV10, harmonic, with imaginary wavenumbers written as negative", "moving_atoms": "C8H14O3Si", "zero_point_energy_less_the_reactants_eV": 0.11, "wavenumbers_per_cm": [3229, 3187, 3162, 3150, 3141, 3138, 3100, 3087, 3061, 3055, 2989, 2966, 2031, 1641, 1615, 1590, 1508, 1505, 1491, 1490, 1489, 1476, 1469, 1454, 1354, 1315, 1212, 1208, 1201, 1191, 1188, 1181, 1178, 1174, 1134, 1117, 1096, 1073, 1047, 1024, 1014, 1006, 955, 906, 884, 876, 768, 757, 730, 713, 682, 678, 664, 629, 505, 488, 450, 416, 408, 349, 325, 302, 290, 256, 229, 189, 166, 159, 149, 112, 95, 87, 86, 64, 58, 47, 41, -1154]}, "positions_Å": {"the saddle": "Al73 2.85 8.30 14.90; O108 3.24 8.24 16.70; Si110 2.89 9.03 18.17; C111 4.98 10.88 18.86; C112 5.60 12.12 18.92; C113 4.99 13.24 18.34; C114 3.75 13.11 17.73; C115 3.12 11.87 17.71; C116 3.72 10.72 18.26; H117 5.48 10.02 19.28; H118 6.56 12.23 19.42; H119 5.48 14.21 18.39; H120 3.27 13.96 17.27; H121 2.13 11.80 17.26; C122 3.14 7.47 20.42; O123 2.39 8.28 19.54; H124 2.52 7.27 21.29; H125 4.06 7.97 20.74; H126 3.41 6.52 19.94; C127 0.45 10.06 18.55; O128 1.33 9.45 17.62; H129 0.99 10.56 19.35; H130 -0.12 10.84 18.04; H131 -0.21 9.31 19.00; H154 4.50 8.26 18.38; H155 4.17 8.04 17.32", "the surface after the step": "Al73 2.85 8.33 14.94; O108 3.02 8.61 16.69; H155 2.89 7.90 17.31"}, "notes_on_the_results": {"doubts": ["Its saddle is that of one stage of the reaction, and wasn't joined to the reactants and the product, so a higher one may lie on the way."]}}, {"sort": "the group's replacement by the co-reactant", "equation": "C₈H₁₁O₃Si* + H₂ → C₈H₁₂O₃Si + H*", "reacting_bonds": {"where_the_path's_search_began": "at an Al atom bonded to five O, for the first molecule that was tried", "bonds_to_form": ["H155–O108", "H154–Al73"], "bonds_to_break": ["H154–H155"], "bonds_free_to_break_or_stay": ["O108–Al73"]}, "outcome": "One saddle was found on the path.", "doubts": ["Some of these results are doubtful; see the notes after them."], "values": [{"quantity": "barrier, from the bound molecule to the highest saddle", "eV": {"r²SCAN+rVV10": 1.86, "HSE06-D3(BJ)": 1.81, "optB88-vdW": 1.97, "rev-vdW-DF2": 1.86, "ωB97M-V": 1.96}, "agreement": "The slab's 5 methods with dispersion span 0.16 eV, or 9% of r²SCAN+rVV10's value."}, {"quantity": "energy of the highest saddle, from the reactants apart", "eV": {"r²SCAN+rVV10": 1.77, "HSE06-D3(BJ)": 1.71, "optB88-vdW": 1.85, "rev-vdW-DF2": 1.78, "ωB97M-V": 1.84}, "agreement": "The slab's 5 methods with dispersion agree on the sign, and span 0.14 eV, or 8% of r²SCAN+rVV10's value."}, {"quantity": "reaction energy with all the products on the surface, from the reactants apart", "eV": {"r²SCAN+rVV10": 1.25, "HSE06-D3(BJ)": 1.13, "optB88-vdW": 1.32, "rev-vdW-DF2": 1.28, "ωB97M-V": 1.16}, "agreement": "The slab's 5 methods with dispersion agree on the sign, and span 0.19 eV, or 15% of r²SCAN+rVV10's value."}, {"quantity": "reaction energy with the by-product in the gas, from the reactants apart", "eV": {"r²SCAN+rVV10": 3.05, "HSE06-D3(BJ)": 3.04, "optB88-vdW": 3.33, "rev-vdW-DF2": 2.89, "ωB97M-V": 3.07}, "agreement": "The slab's 5 methods with dispersion agree on the sign, and span 0.44 eV, or 14% of r²SCAN+rVV10's value."}, {"quantity": "desorption energy of the by-product, which includes the surface's relaxation afterwards, with no barrier searched for", "eV": {"r²SCAN+rVV10": 1.8, "HSE06-D3(BJ)": 1.91, "optB88-vdW": 2.01, "rev-vdW-DF2": 1.61, "ωB97M-V": 1.91}, "agreement": "The slab's 5 methods with dispersion agree on the sign, and span 0.40 eV, or 22% of r²SCAN+rVV10's value."}], "states": [{"state": "the saddle", "is": "a saddle", "energy_eV": 1.77, "lengths_Å": {"H155–O108": 1.14, "H154–Al73": 1.76, "H154–H155": 1.14, "O108–Al73": 1.95}, "angles_deg": {"H154–H155–O108": 142, "Al73–O108–H155": 69, "H155–H154–Al73": 78, "O108–Al73–H154": 71}, "imaginary_wavenumber_per_cm": 968, "bonded_neighbours_Å": {"Al73": "H154 1.76, H155 1.88, O57 1.83, O76 1.90, O82 1.90, O108 1.95, O85 2.06", "O108": "H155 1.14, Si110 1.64, Al73 1.95", "H154": "Al73 1.76", "H155": "O108 1.14, Al73 1.88"}, "bader_charges_e": {"Al73": 2.58, "O108": -1.54, "H154": -0.63, "H155": 0.51}, "gap_eV": {"r²SCAN+rVV10": 4.52, "HSE06-D3(BJ)": 5.46}, "dipole_e_Å": 0.17}, {"state": "the path's end", "is": "a minimum", "energy_eV": 1.25, "lengths_Å": {"H155–O108": 0.97, "H154–Al73": 1.7, "H154–H155": 2.26, "O108–Al73": 2.1}, "bonded_neighbours_Å": {"Al73": "H154 1.70, O57 1.83, O76 1.92, O82 1.95, O85 1.98, O108 2.10", "O108": "H155 0.97, Si110 1.67, Al73 2.10", "H154": "Al73 1.70, Al65 1.89", "H155": "O108 0.97"}, "bader_charges_e": {"Al73": 2.58, "O108": -1.49, "H154": -0.79, "H155": 0.63}, "gap_eV": {"r²SCAN+rVV10": 3.98, "HSE06-D3(BJ)": 5.04}, "dipole_e_Å": 0.32, "other_bonds_since_the_reactants": "Al65–H154 and O69–H107 formed, and O79–H107 parted"}, {"state": "the surface after the step", "is": "a minimum", "lengths_Å": {"H154–Al73": 1.69}, "bonded_neighbours_Å": {"Al73": "H154 1.69, O57 1.78, O85 1.87, O76 1.89, O82 1.95", "H154": "Al73 1.69, Al65 1.87"}, "bader_charges_e": {"Al73": 2.56, "H154": -0.79}, "gap_eV": {"r²SCAN+rVV10": 4.34, "HSE06-D3(BJ)": 5.04}, "band_edges_from_the_vacuum_eV": {"r²SCAN+rVV10": {"highest_filled": -6.51, "lowest_empty": -2.17}, "HSE06-D3(BJ)": {"highest_filled": -7.01, "lowest_empty": -1.97}}, "dipole_e_Å": -0.3, "other_bonds_since_the_reactants": "Al65–H154 and O69–H107 formed, and O79–H107 parted"}], "notes_on_the_results": {"doubts": ["By the path's end, O79–H107 parted too. The energies include that.", "By the surface after the step, O69–H107 formed too. The energies include that.", "In the saddle the molecule comes within 3.0 Å of its periodic image, so the values are those of a crowded layer."]}}], "rates": {"about": "Rates are by transition-state theory, from each named method's energies on r²SCAN+rVV10's structures, with a value for each temperature. The spread is the range of the methods' logarithms. rev-vdW-DF2 and optB88-vdW are close kin, so their agreement shows little. Gases are ideal, with their translation, rigid rotation, symmetry number and spin. Calculated vibrations are r²SCAN+rVV10's harmonic ones, of the whole molecule and of the surface's light atoms that it engages. A small imaginary one counts as real, and any under 50 cm⁻¹ is raised to that. Estimated vibrations come from a rule of ours, which turns a gas's rigid motions into soft vibrations and is fitted to calculated ones, so their prefactors are only typical ones. On 919 calculated states, most of them outside that fit, it misses the free energy's thermal part by 12% on average (about 13-fold in a rate at 280 °C), and by far more with bulky ligands, so it's shifted to match a like calculated state where there is one. Every site is taken to cover 0.2 nm², to match the calculated one, to ignore its neighbours and to trap each molecule that strikes it while it's empty. Desorption follows from that by detailed balance. “At once” marks a constant over kT/h, about 10¹³ s⁻¹, where this theory fails and no spread is given. A reaction's rate is how fast an unreacted site is converted for good, if that were its only reaction. A layer's group that leaves as a molecule counts as lost only once it's in the gas. The rate includes the wait for a molecule, so it can't exceed the collisions, and methods that all reach that limit may still differ on the barrier. Tunnelling, other conformers and a weakly bound molecule's free gliding are left out, so the spread isn't the whole error. These are single steps on an ideal face, and not rates of growth.", "celsius": [150, 250, 350, 450], "gas_pressure_Pa": 10, "log10_collisions_with_a_site_per_second": [5.3, 5.2, 5.2, 5.1], "the_whole_molecule": {"vibrations": "calculated", "entropy_of_adsorption_J_per_mol_K_at_250_C_and_1_bar": -89, "desorption": {"log10_rate_constant_per_second": {"r²SCAN+rVV10": ["at once", "at once", "at once", "at once"], "rev-vdW-DF2": ["at once", "at once", "at once", "at once"], "optB88-vdW": ["at once", "at once", "at once", "at once"], "HSE06-D3(BJ)": ["at once", "at once", "at once", "at once"], "ωB97M-V": ["at once", "at once", "at once", "at once"]}}, "log10_share_of_sites_taken_if_it_did_not_react": {"r²SCAN+rVV10": [-8.5, -8.5, -8.6, -8.5], "rev-vdW-DF2": [-8.6, -8.6, -8.6, -8.6], "optB88-vdW": [-8.0, -8.2, -8.2, -8.3], "HSE06-D3(BJ)": [-8.3, -8.4, -8.4, -8.4], "ωB97M-V": [-8.1, -8.2, -8.3, -8.3], "spread": [0.6, 0.4, 0.4, 0.3]}}, "reactions": [{"equation": "C₈H₁₁O₂Si* + H₂ → C₈H₁₂O₂Si + H*", "vibrations": "calculated", "over_its_transition_state_from_the_bound_molecule": {"log10_prefactor_per_second_at_250_C": 10.6, "arrhenius_activation_energy_eV_at_250_C": {"r²SCAN+rVV10": 1.99, "rev-vdW-DF2": 1.95, "optB88-vdW": 2.07, "HSE06-D3(BJ)": 1.95, "ωB97M-V": 2.14}, "log10_rate_constant_per_second": {"r²SCAN+rVV10": [-13.1, -8.6, -5.5, -3.3], "rev-vdW-DF2": [-12.6, -8.2, -5.2, -3.0], "optB88-vdW": [-14.1, -9.4, -6.2, -3.9], "HSE06-D3(BJ)": [-12.7, -8.3, -5.3, -3.1], "ωB97M-V": [-15.0, -10.1, -6.8, -4.4], "spread": [2.4, 1.9, 1.6, 1.4]}}, "log10_chance_that_a_colliding_molecule_reacts_before_it_leaves": {"r²SCAN+rVV10": [-26.9, -22.3, -19.2, -17.0], "rev-vdW-DF2": [-26.5, -22.0, -19.0, -16.8], "optB88-vdW": [-27.4, -22.7, -19.6, -17.3], "HSE06-D3(BJ)": [-26.3, -21.8, -18.8, -16.6], "ωB97M-V": [-28.3, -23.5, -20.2, -17.8], "spread": [2.0, 1.7, 1.4, 1.2]}, "log10_rate_per_site_per_second_if_it_were_the_only_reaction": {"r²SCAN+rVV10": [-21.6, -17.1, -14.1, -11.9], "rev-vdW-DF2": [-21.2, -16.8, -13.8, -11.6], "optB88-vdW": [-22.2, -17.5, -14.4, -12.2], "HSE06-D3(BJ)": [-21.0, -16.6, -13.7, -11.5], "ωB97M-V": [-23.1, -18.3, -15.0, -12.7], "spread": [2.1, 1.7, 1.3, 1.2]}}, {"equation": "C₈H₁₁O₃Si* + H₂ → C₈H₁₂O₃Si + H*", "vibrations": "calculated and estimated", "over_its_transition_state_from_the_bound_molecule": {"log10_prefactor_per_second_at_250_C": 10.6, "arrhenius_activation_energy_eV_at_250_C": {"r²SCAN+rVV10": 1.75, "rev-vdW-DF2": 1.76, "optB88-vdW": 1.87, "HSE06-D3(BJ)": 1.71, "ωB97M-V": 1.86}, "log10_rate_constant_per_second": {"r²SCAN+rVV10": [-10.3, -6.3, -3.6, -1.7], "rev-vdW-DF2": [-10.4, -6.4, -3.7, -1.7], "optB88-vdW": [-11.7, -7.4, -4.5, -2.5], "HSE06-D3(BJ)": [-9.8, -5.9, -3.3, -1.4], "ωB97M-V": [-11.6, -7.3, -4.5, -2.4], "spread": [1.9, 1.5, 1.2, 1.1]}}, "log10_reverse_rate_constant_per_second": {"r²SCAN+rVV10": [9.1, 10.0, 10.7, 11.2], "rev-vdW-DF2": [9.3, 10.2, 10.8, 11.3], "optB88-vdW": [9.0, 9.9, 10.6, 11.1], "HSE06-D3(BJ)": [8.3, 9.4, 10.2, 10.8], "ωB97M-V": [7.2, 8.5, 9.4, 10.1], "spread": [2.1, 1.7, 1.4, 1.2]}, "desorption_of_its_by_product": {"log10_prefactor_per_second_at_250_C": 21.2, "arrhenius_activation_energy_eV_at_250_C": {"r²SCAN+rVV10": 1.66, "rev-vdW-DF2": 1.48, "optB88-vdW": 1.87, "HSE06-D3(BJ)": 1.77, "ωB97M-V": 1.77}, "log10_rate_constant_per_second": {"r²SCAN+rVV10": [1.4, 5.2, 7.8, 9.6], "rev-vdW-DF2": [3.6, 7.0, 9.3, 10.9], "optB88-vdW": [-1.1, 3.2, 6.1, 8.2], "HSE06-D3(BJ)": [0.1, 4.1, 6.9, 8.8], "ωB97M-V": [0.1, 4.1, 6.9, 8.9], "spread": [4.7, 3.8, 3.2, 2.7]}}, "log10_chance_that_a_colliding_molecule_reacts_before_it_leaves": {"r²SCAN+rVV10": [-31.7, -24.9, -20.3, -16.9], "rev-vdW-DF2": [-29.8, -23.4, -19.0, -16.0], "optB88-vdW": [-35.0, -27.6, -22.5, -18.9], "HSE06-D3(BJ)": [-31.6, -24.8, -20.2, -16.9], "ωB97M-V": [-32.0, -25.1, -20.4, -17.1], "spread": [5.2, 4.2, 3.5, 2.9]}, "log10_rate_per_site_per_second_if_it_were_the_only_reaction": {"r²SCAN+rVV10": [-26.5, -19.7, -15.1, -11.8], "rev-vdW-DF2": [-24.6, -18.1, -13.8, -10.8], "optB88-vdW": [-29.8, -22.3, -17.3, -13.7], "HSE06-D3(BJ)": [-26.4, -19.6, -15.0, -11.7], "ωB97M-V": [-26.7, -19.9, -15.3, -12.0], "spread": [5.2, 4.2, 3.5, 2.9]}}]}, "run_times": ["r²SCAN+rVV10 relaxation, with the learned potential PET-MAD choosing the steps, 9 runs (131 to 155 atoms): 69 to 232 s each on 16 vCPUs (AMD EPYC, Intel Xeon).", "r²SCAN+rVV10 single point, with a search for lower electronic states, 13 runs (131 to 155 atoms): 73 to 250 s each on 16 vCPUs (AMD EPYC, Intel Xeon).", "r²SCAN+rVV10 relaxation of a molecule in the DFT code, with the learned potential PET-MAD choosing the steps, 2 runs (2 to 23 atoms): 13 to 98 s each on 8 vCPUs (AMD EPYC, Intel Xeon).", "r²SCAN+rVV10 single point of a molecule in the DFT code, with a search for lower electronic states, 2 runs (2 to 23 atoms): 18 to 147 s each on 8 vCPUs (AMD EPYC, Intel Xeon).", "search for the step's paths with the learned potential PET-MAD and D3(BJ), 2 runs (155 atoms): 2,304 to 4,303 s each on 32 vCPUs (AMD EPYC).", "r²SCAN+rVV10 search for saddles and their ends in the DFT code, with the learned potential PET-MAD choosing the steps, 2 runs (155 atoms): 815 to 5,964 s each on 16 vCPUs (AMD EPYC).", "search for the lowest product with the learned potential PET-MAD and D3(BJ) (155 atoms): 916 s on 32 vCPUs (AMD EPYC).", "r²SCAN+rVV10 search near a path's top in the DFT code, with the learned potential PET-MAD choosing the steps (155 atoms): 599 s on 16 vCPUs (AMD EPYC).", "rev-vdW-DF2 single point, with a search for lower electronic states, 4 runs (132 to 155 atoms): 75 to 170 s each on 16 vCPUs (Intel Xeon).", "optB88-vdW single point, with a search for lower electronic states, 4 runs (132 to 155 atoms): 39 to 157 s each on 16 vCPUs (AMD EPYC, Intel Xeon).", "HSE06-D3(BJ) single point, with a search for lower electronic states, 4 runs (132 to 155 atoms): 161 to 192 s each on 16 vCPUs (AMD EPYC).", "ωB97M-V single point, with a search for lower electronic states, 4 runs (132 to 155 atoms): 455 to 1,957 s each on 16 vCPUs (AMD EPYC, Intel Xeon).", "anneals by molecular dynamics, and relaxations with a learned potential, and not DFT, 2 runs (131 to 132 atoms): 15 to 28 s each on one shared H100.", "rev-vdW-DF2 single point of a molecule in the DFT code, with a search for lower electronic states, 2 runs (2 to 23 atoms): 10 to 72 s each on 8 vCPUs (AMD EPYC, Intel Xeon).", "optB88-vdW single point of a molecule in the DFT code, with a search for lower electronic states, 2 runs (2 to 23 atoms): 10 to 67 s each on 8 vCPUs (AMD EPYC, Intel Xeon).", "HSE06-D3(BJ) single point of a molecule in the DFT code, with a search for lower electronic states (2 atoms): 9 s on 8 vCPUs (AMD EPYC).", "ωB97M-V single point of a molecule in the DFT code, with a search for lower electronic states (2 atoms): 25 s on 8 vCPUs (AMD EPYC).", "HSE06-D3(BJ) single point of a molecule in the DFT code, with a search for lower electronic states, 2 runs (23 to 24 atoms): 41 to 51 s each on 16 vCPUs (AMD EPYC).", "ωB97M-V single point of a molecule in the DFT code, with a search for lower electronic states, 2 runs (23 to 24 atoms): 94 to 413 s each on 16 vCPUs (AMD EPYC, Intel Xeon).", "r²SCAN+rVV10 relaxation of a molecule in the DFT code, with the learned potential PET-MAD choosing the steps (24 atoms): 98 s on 16 vCPUs (Intel Xeon).", "r²SCAN+rVV10 single point of a molecule in the DFT code, with a search for lower electronic states (24 atoms): 232 s on 16 vCPUs (Intel Xeon).", "rev-vdW-DF2 single point of a molecule in the DFT code, with a search for lower electronic states (24 atoms): 24 s on 16 vCPUs (AMD EPYC).", "optB88-vdW single point of a molecule in the DFT code, with a search for lower electronic states (24 atoms): 42 s on 16 vCPUs (Intel Xeon).", "rev-vdW-DF2 single points on 4 structures in the DFT code, with a search for lower electronic states (155 atoms): 381 s on 16 vCPUs (Intel Xeon).", "optB88-vdW single points on 4 structures in the DFT code, with a search for lower electronic states (155 atoms): 267 s on 16 vCPUs (Intel Xeon).", "HSE06-D3(BJ) single points on 4 structures in the DFT code, with a search for lower electronic states (155 atoms): 864 s on 16 vCPUs (Intel Xeon).", "ωB97M-V single points on 4 structures in the DFT code, with a search for lower electronic states (155 atoms): 1,737 s on 16 vCPUs (AMD EPYC).", "r²SCAN+rVV10 force constants by finite differences in the DFT code, 8 runs (132 to 155 atoms): 114 to 2,674 s each on 16 vCPUs (AMD EPYC, Intel Xeon).", "r²SCAN+rVV10 force constants by finite differences in the DFT code, 2 runs (2 to 23 atoms): 25 to 701 s each on 8 vCPUs (AMD EPYC)."]}